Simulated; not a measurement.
{"formula": "Pb2UO2(PO4)2", "space_group": "P-1", "property": "lattice thermal conductivity", "of": {"temperature_K": 300}, "method": {"name": "the phonons' Boltzmann equation with three-phonon, four-phonon and isotope scattering, and wave-like tunnelling between branches, on forces from r²SCAN", "program": "The DFT code, phono3py 4.13 and FourPhonon 1.3, with our own scripts for the force constants", "known_error": "In our test of r²SCAN near 300 K on 44 crystals that are bonded in three dimensions, it lay typically 13% above single crystals' measured values and 50% above polycrystals', and one in ten was off by a factor of 2."}, "notes": ["The conductivity is a mean over directions, for the perfect lattice as it is at 0 K, whether or not that survives to this temperature.", "The force constants were fitted to the forces in 142 randomly displaced supercells, with Born charges found by perturbation theory with r²SCAN.", "The strongest bonds set the cubic forces' share, which says little of a loosely held atom.", "The carriers' medians are weighted by the heat that each mode carries, and that of the free path needn't be the product of the other two. These medians follow whichever modes still carry the heat, so more scattering can raise them.", "Branches are counted from the lowest at each wavevector.", "The phonons' mesh has 245 wavevectors, and a listed mode's share of the heat is that of all its equivalent wavevectors together. The modes nearest Γ also stand for the longer waves that the mesh misses, so their shares, and those of the lowest frequencies, depend on the mesh. The four-phonon rates are sampled at random, so the lifetime and share of a mode that is scattered mostly that way can be far off.", "Tunnelling between branches is in the conductivity, and is left out of the shares of the heat and of the medians.", "An element's sites are numbered in the order in which the structure lists them.", "Wavevectors q are in the reciprocal axes of the conventional cell.", "The vibrations are calculated without spin–orbit coupling, which can shift them with such heavy atoms.", "The remaining notes are on the crystal's structure and ground state.", "Where empty 5f levels set the gap, that in r²SCAN can be far narrower than a hybrid functional's, and we haven't tested it against measurement.", "With spin–orbit coupling a gap in r²SCAN is usually too narrow, so it needn't be nearer the real one than the gap without."], "values": {"conductivity_W_per_m_K": 1.0, "conductivity_by_axis_W_per_m_K": {"a": 1.2, "b": 0.93, "c": 0.91}, "principal_conductivities_W_per_m_K": [0.83, 0.96, 1.2], "isotopically_pure_conductivity_W_per_m_K": 1.0, "conductivity_in_100_nm_grains_W_per_m_K": 0.86, "conductivity_by_axis_within_one_100_nm_grain_W_per_m_K": {"a": 1.1, "b": 0.82, "c": 0.75}, "frequency_below_which_heat_is_carried_in_100_nm_grains_cm-1": {"50%": 38, "90%": 302}, "percent_of_heat_by_the_lowest_three_branches_in_100_nm_grains": 51, "lattice_thermal_diffusivity_mm2_per_s": 0.53, "isochoric_heat_capacity_MJ_per_m3_K": 1.9, "heat_carriers": {"median_free_path_nm": 12, "median_speed_km_per_s": 1.7, "median_lifetime_ps": 8.0, "percent_of_heat_capacity_that_carries_half_the_heat": 0.56}, "frequency_below_which_heat_is_carried_cm-1": {"50%": 33, "90%": 265}, "percent_of_heat_by_frequency_cm-1": {"0 to 50": 64, "50 to 100": 15, "100 to 150": 3, "150 to 200": 4, "200 to 250": 3, "250 to 300": 3, "300 to 350": 2, "350 to 400": 0, "400 to 450": 1, "450 to 500": 1, "over 500": 4}, "percent_of_heat_by_branch": {"1": 23, "2": 20, "3": 19, "4": 1, "5": 1, "6": 1, "7 to 90": 35}, "modes_that_carry_the_most_heat": [{"branch": 1, "at": "q = (0, 1/7, 0)", "equivalent_wavevectors": 2, "frequency_cm-1": 10, "speed_km_per_s": 2.4, "lifetime_ps": 53, "percent_of_heat": 5.7}, {"branch": 2, "at": "q = (0, 0, 1/5)", "equivalent_wavevectors": 2, "frequency_cm-1": 14, "speed_km_per_s": 2.1, "lifetime_ps": 45, "percent_of_heat": 3.1}, {"branch": 3, "at": "q = (1/7, 0, 0)", "equivalent_wavevectors": 2, "frequency_cm-1": 30, "speed_km_per_s": 3.1, "lifetime_ps": 16, "percent_of_heat": 2.9}, {"branch": 2, "at": "q = (1/7, 0, 0)", "equivalent_wavevectors": 2, "frequency_cm-1": 16, "speed_km_per_s": 2.1, "lifetime_ps": 32, "percent_of_heat": 2.7}, {"branch": 3, "at": "q = (0, 0, 1/5)", "equivalent_wavevectors": 2, "frequency_cm-1": 22, "speed_km_per_s": 3.1, "lifetime_ps": 15, "percent_of_heat": 2.4}, {"branch": 3, "at": "q = (1/7, 0, 1/5)", "equivalent_wavevectors": 2, "frequency_cm-1": 33, "speed_km_per_s": 2.9, "lifetime_ps": 16, "percent_of_heat": 2.4}, {"branch": 3, "at": "q = (0, 1/7, 0)", "equivalent_wavevectors": 2, "frequency_cm-1": 24, "speed_km_per_s": 3.1, "lifetime_ps": 12, "percent_of_heat": 2.3}, {"branch": 2, "at": "q = (0, 1/7, 0)", "equivalent_wavevectors": 2, "frequency_cm-1": 12, "speed_km_per_s": 1.8, "lifetime_ps": 36, "percent_of_heat": 2.0}], "heat_capacity_weighted_anharmonic_linewidth_percent_of_frequency": 3.6, "cubic_forces_at_classical_thermal_displacements_percent_of_harmonic": 14, "four_phonon_percent_of_heat_carrying_phonons_scattering": 20, "tunnelling_percent_of_conductivity": 27}, "structure": {"cell": {"a": 6.682, "b": 6.873, "c": 10.485, "alpha": 86.09, "beta": 78.15, "gamma": 81.61}, "sites": [["Pb", "2i", 0.233, 0.45, 0.2274], ["Pb", "2i", 0.2259, 0.7993, 0.548], ["U", "2i", 0.3856, 0.1164, 0.8395], ["P", "2i", 0.1329, 0.9663, 0.1823], ["P", "2i", 0.2208, 0.3165, 0.5501], ["O", "2i", 0.0345, 0.1399, 0.851], ["O", "2i", 0.0436, 0.1601, 0.2475], ["O", "2i", 0.0923, 0.1637, 0.5205], ["O", "2i", 0.0876, 0.4829, 0.6329], ["O", "2i", 0.2651, 0.8273, 0.2659], ["O", "2i", 0.2993, 0.0046, 0.0587], ["O", "2i", 0.3371, 0.413, 0.425], ["O", "2i", 0.3569, 0.3631, 0.8921], ["O", "2i", 0.3811, 0.2048, 0.6258], ["O", "2i", 0.4272, 0.8662, 0.7881]], "relaxed_in": "r²SCAN", "starting_structure": "a measured one from the Crystallography Open Database"}, "ground_state": {"method": "r²SCAN", "program": "dft", "energy_above_hull_meV_per_atom": 0, "magnetic_order": "none"}, "notes_on_the_results": {"notes": ["The direction of the lowest principal value lies 31° from the normal to a and b.", "The conductivity would be 21% higher without four-phonon scattering, and unchanged in the relaxation-time approximation.", "Our own correction for the longest sound waves, which phono3py's mesh samples poorly, gives 13% of the conductivity.", "The grains' walls are taken to scatter every phonon. The conductivity in grains includes 0.28 W/(m K) of tunnelling, which was calculated again with the walls' scattering added to the modes' widths. The values by axis within one grain include tunnelling.", "Tunnelling isn't calculated again for the mean values without four-phonon scattering and with one isotope of each element, but is held at 0.28 W/(m K).", "By the fitted force constants, the lowest optical mode at Γ is 40 cm⁻¹, with 87% of its kinetic energy on Pb (44% on Pb1 and 43% on Pb2); and the lowest mode of the waves that double the cell, at q = (0, 0, 1/2), is 19 cm⁻¹, moving the atoms mostly along b, with 65% of its kinetic energy on Pb (37% on Pb2 and 28% on Pb1), 16% on O and 13% on U. Under 40 cm⁻¹ the fit can be off by tens of cm⁻¹, and can hide a weak instability. A mode can be low because its atoms are heavy, so these shares needn't show which atom is held most loosely.", "A separate calculation of its harmonic spectrum, by frozen waves, found no imaginary mode at its own wavevectors."]}, "run_times": {"this_property": ["Drawing of randomly displaced supercells: 6 s on 4 vCPUs (AMD EPYC).", "r²SCAN single point, 107 runs: from 23 s (90 atoms, 2 k-points) to 3.9 min (150 atoms, 2 k-points) on 4 vCPUs, summing to 2.4 h.", "r²SCAN single point, 29 runs: from 11 s (90 atoms, 2 k-points) to 48 s (150 atoms, 2 k-points) on 16 vCPUs, summing to 12 min.", "r²SCAN single point, 10 runs (4 k-points): from 4 s (120 atoms) to 4 s (150 atoms) on one H100 GPU, summing to 38 s.", "r²SCAN DFPT permittivity and Born charges with their ground state (30 atoms, 32 k-points, 32-point k-mesh for the field's response in a reduced basis): 5.7 min on 16 vCPUs (AMD EPYC).", "phono3py and FourPhonon, phonon Boltzmann transport with three-phonon scattering and randomly sampled four-phonon processes, after a fit of force constants to given forces (30 atoms, 245 three-phonon q-points): 27 min on 32 vCPUs (AMD EPYC).", "Together these used 29 vCPU-hours and 38 s of an H100."]}}